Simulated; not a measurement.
{"formula": "SrCd2UO6", "space_group": "R3", "property": "spin–orbit splittings at the band edges", "method": {"name": "r²SCAN with spin–orbit coupling", "program": "dft", "known_error": "In our tests on 11 semiconductors with no atom heavier than tellurium, r²SCAN's split-off energies were typically 5% under the measured ones (in Carrier and Wei, arXiv:cond-mat/0403409), while its gaps are usually too narrow, and its spin splittings have had only one test against measurement (Sakano et al., arXiv:1205.3005)."}, "notes": ["The bands, and so the gap, were made self-consistent with spin–orbit coupling, with no atom moved.", "Coordinates of k are in the reciprocal axes of the conventional cell.", "The remaining notes are on the crystal's structure and ground state.", "Where empty 5f levels set the gap, that in r²SCAN can be far narrower than a hybrid functional's, and we haven't tested it against measurement.", "With spin–orbit coupling a gap in r²SCAN is usually too narrow, so it needn't be nearer the real one than the gap without."], "caution": "Some of these results are doubtful; see the notes after them.", "values": {"r²SCAN_gap_without_the_coupling_eV": 2.26, "r²SCAN_gap_with_the_coupling_eV": 2.01, "valence_top_at": "near k = (0.42, −0.04, 0.58)", "conduction_bottom_at": "near k = (0.08, 0.08, 1.5)", "valence_spin_splitting_meV": 78, "valence_spin_splitting_coefficient_α_eV_Å": 0.34, "conduction_spin_splitting_meV": 18, "conduction_spin_splitting_coefficient_α_eV_Å": 0.06}, "structure": {"cell": {"a": 5.808, "c": 15.502}, "sites": [["Sr", "3a", 0, 0, 0], ["Cd", "3a", 0, 0, 0.2134], ["Cd", "3a", 0, 0, 0.7242], ["U", "3a", 0, 0, 0.5123], ["O", "9b", 0.0293, 0.3435, 0.1106], ["O", "9b", 0.0651, 0.6816, 0.2654]], "relaxed_in": "r²SCAN", "starting_structure": "a calculated one from the Alexandria database"}, "ground_state": {"method": "r²SCAN", "program": "dft", "energy_above_hull_meV_per_atom": 87, "magnetic_order": "none"}, "notes_on_the_results": {"notes": ["r²SCAN's gap with the coupling, 2.01 eV, is well under HSE06's with spin–orbit coupling, 3.59, which can make the spin splittings many times too large.", "Without the coupling, neither edge is a threefold level that lies clear of the other bands, so no split-off energy is given.", "Spins at the valence edge: the band's two branches lie 78 meV apart. The edge lies 0.142 Å⁻¹ from the zone-boundary point k = (0.5, 0, 0.5), where time reversal makes them meet, and 26 meV higher than the band there. Near that point they part by 2αk, with a linear coefficient α of 0.34 eV Å roughly along [1 1 0], 0.06 roughly along [2 −1 −1], and next to nothing at right angles to both. The spins keep mostly to one axis, roughly along [1 3 −1]. Their component along it makes up 99% of their squared length, with each direction of k weighted by its splitting squared. The points that are equivalent to it, or nearly, have other axes, and over them all the share is 37%. Rashba's pattern makes up 27% of the spins' squared length, with the same weights.", "Spins at the conduction edge: the band's two branches lie 18 meV apart. The edge lies 0.180 Å⁻¹ from the zone-boundary point k = (0, 0, 1.5), where time reversal makes them meet, and 5.9 meV lower than the band there. Near that point they part by 2αk, with a linear coefficient α of 0.06 eV Å across [0 0 1] and next to nothing along it. The spins circle round the point at right angles to k, in Rashba's pattern. Their component along any one axis makes up at most 49% of their squared length, with each direction of k weighted by its splitting squared. Rashba's pattern makes up 93% of the spins' squared length, with the same weights."]}, "run_times": {"this_property": ["r²SCAN+SOC single point with band energies (10 atoms, 4×4×4 k-mesh, with a search for the band edges over many further k-points): 17 s on 16 vCPUs (Intel Xeon)."]}}